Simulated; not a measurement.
{"material": "amorphous SiO₂/largely crystalline HfO₂ with an oxide layer of 50% W and 50% Zr", "family": "dipole layers between amorphous silica and largely crystalline hafnia", "design": {"dopant": "W", "codopant": "Zr", "share": 50}, "added_cations_1e14_per_cm2": {"W": 3.63, "Zr": 3.63}, "method": "Learned potentials made this structure. NEP89 quenched the two films, and PET-MAD relaxed them, and then, with every mass set to 25 u, melted the middle of the stack at 5000 K, held it at 3200 K for 4.5 ps, cooled it to 1400 K in 9 ps and then to 100 K, and relaxed it. r²SCAN at 500 eV (PAW, Γ point, dipole correction) then relaxed it for up to 12 steps, towards 0.12 eV/Å. Atoms tagged 0 stayed where the potentials put them, and those tagged 2 moved as one body. The undoped stacks' and crystalline oxides' values were calculated beforehand in the DFT code, with the same PAW files. A threshold shift is the vacuum step of a blank, which is the same stack with a layer of HfO₂, less this stack's.", "check_against_measurements": "This method missed its check: for six elements, differences between mean shifts were 0.32 V off, where 0.25 was allowed and predicting no change gives 0.44. That supports a large change's direction, and not its size. The other quantities are unchecked. No measured shift was compared for W. No measured shift was compared for Zr.", "limits": "There is no silicon channel, gate metal or fixed charge, and the layer was put at the interface by hand. The potentials have no explicit long-range electrostatics. PET-MAD's energies favour large dipoles more than r²SCAN's do, so it probably exaggerates differences between layers. The slab's free faces can set its gap. The melt's height is fixed by an assumed volume for each oxide, which the added thickness mostly repeats.", "note": "This is one small glass. Its step scatters from glass to glass by 0.6 to 1.2 V, depending on the layer, so only the mean of many is a prediction. A state's shares are as the DFT code divides it among the atoms, and another division would give other shares.", "zero_of_the_shifts": "The blank only adds HfO₂ to HfO₂, which should shift nothing, yet its vacuum step lies 0.26 ± 0.05 V from that of the stack with no layer, for an unknown cause. So the zero of these shifts is unsure by about that much, and those from the blank were mostly more negative than the measured ones. This layer's mean shift is negative from the blank and positive from the stack with no layer, so the calculation doesn't show which way it moves a threshold.", "threshold_shift_of_all_cells_V": {"mean": -0.053, "standard_error": 0.065, "cells": 128, "mean_from_the_stack_with_no_layer": 0.211}, "r2SCAN": {"vacuum_step_hafnia_less_silica_eV": -1.665, "slab_gap_eV": 3.254, "highest_filled_state_shares": {"O": 0.95, "Si": 0.0, "Hf": 0.04, "Zr": 0.0, "W": 0.0}, "lowest_empty_state_shares": {"O": 0.37, "Si": 0.0, "Hf": 0.07, "Zr": 0.01, "W": 0.55}, "threshold_shift_V": -0.176, "largest_force_left_eV_per_angstrom": 0.2, "dopants": {"W": {"effective_coordination_number": 4.94, "oxygen_bond_angstrom": 1.862, "share_of_its_oxygens_on_Si": 0.23, "share_of_its_oxygens_on_Hf": 0.5}, "Zr": {"effective_coordination_number": 4.43, "oxygen_bond_angstrom": 2.007, "share_of_its_oxygens_on_Si": 0.22, "share_of_its_oxygens_on_Hf": 0.56}}, "Si_O_Si_bridges": 43, "oxygens_on_one_Si": 10, "O_O_bonds": 0}, "structure_from_the_learned_potentials": {"cell_angstrom": [10.5, 10.5, 30.0], "elements": "O Si O Si O O Si Si O Si O Si O O O O Si O O O O Si Si O O O Si O O O O O Si O O O O Si O O O O Si O O Si Si Si O O O Si O O Si O O O O O O Si Si O O O O O Si Si Si Si O Hf O O Hf O O O Hf Hf O O O Hf O Hf O Hf O O Hf O O O O Hf O O O O O Hf Hf O O Hf Hf O O Hf Hf O Hf O O Hf O O O O O O O O Hf O Hf O Hf O O O O O O Hf O O O Hf Hf Hf O Zr W O Zr O O O O O O W W Zr O O O O O O O O O W Zr O O O", "tags": "0011100001111100010101111001100101010111011010111111001101100000000000111122222221121211112122221211111121212222222221211112222111221212111121111111111111111111111111111111", "positions_angstrom": [[10.264, 2.8, 5.401], [2.263, 7.018, 6.946], [9.398, 8.807, 19.61], [6.822, 0.214, 12.206], [3.954, 6.603, 10.823], [3.798, 2.827, 8.191], [10.419, 5.594, 7.441], [8.931, 3.667, 5.91], [3.517, 6.931, 5.943], [6.71, 5.256, 13.413], [4.109, 1.242, 10.043], [3.541, 2.762, 9.787], [7.74, 3.892, 10.596], [5.952, 0.944, 13.376], [2.628, 7.058, 8.526], [5.298, 7.05, 7.767], [6.586, 6.3, 8.359], [0.594, 8.909, 13.506], [7.691, 7.498, 8.424], [8.915, 6.326, 10.53], [1.378, 5.684, 6.763], [1.076, 10.273, 12.775], [6.104, 0.708, 14.984], [9.237, 2.082, 9.698], [0.756, 10.444, 11.186], [4.754, 1.205, 6.249], [3.985, 2.627, 6.586], [5.991, 10.225, 10.9], [0.568, 1.076, 13.602], [5.816, 10.239, 8.22], [1.142, 0.468, 6.032], [5.582, 4.955, 12.297], [9.658, 3.0, 8.472], [4.233, 2.597, 20.675], [2.437, 2.69, 6.038], [0.934, 3.012, 16.03], [10.167, 6.987, 8.218], [8.794, 4.904, 11.305], [4.418, 3.993, 10.322], [7.577, 9.396, 12.748], [7.506, 3.908, 5.124], [1.742, 8.25, 10.511], [5.567, 0.607, 9.613], [3.308, 9.922, 7.342], [1.584, 4.293, 12.995], [5.055, 7.336, 6.179], [0.698, 9.385, 9.951], [9.065, 7.422, 9.326], [6.23, 5.86, 9.862], [6.583, 1.867, 9.49], [9.655, 8.805, 9.906], [5.038, 5.376, 10.839], [1.452, 8.335, 6.438], [1.031, 9.946, 8.438], [2.509, 6.882, 10.125], [2.092, 3.024, 10.54], [5.306, 8.948, 5.956], [1.627, 5.616, 10.605], [8.231, 5.021, 12.822], [5.923, 6.235, 5.314], [10.247, 4.506, 8.624], [1.723, 9.815, 7.016], [6.281, 4.722, 5.885], [6.855, 5.044, 7.374], [4.933, 3.802, 5.957], [8.547, 2.899, 7.293], [9.44, 5.187, 6.22], [0.447, 2.175, 7.886], [0.943, 2.064, 6.317], [4.836, 10.209, 6.914], [1.317, 4.226, 11.379], [7.82, 2.291, 10.427], [9.811, 10.017, 15.885], [2.464, 6.755, 17.131], [0.634, 6.453, 24.813], [0.629, 8.895, 24.874], [9.384, 2.507, 24.451], [2.38, 6.502, 22.854], [4.129, 6.452, 24.811], [2.381, 1.255, 22.87], [2.38, 7.748, 24.443], [0.679, 9.724, 18.987], [0.426, 1.013, 17.903], [9.38, 9.227, 23.061], [5.091, 8.903, 13.827], [5.883, 2.507, 24.452], [4.17, 7.799, 20.745], [4.099, 4.13, 19.315], [6.43, 7.785, 15.881], [0.305, 8.425, 15.431], [5.877, 6.506, 22.853], [1.249, 6.311, 15.461], [0.633, 5.09, 23.336], [2.381, 3.973, 23.055], [7.632, 8.895, 24.876], [0.631, 3.652, 24.87], [3.01, 8.014, 15.287], [9.381, 7.751, 24.444], [6.942, 2.754, 20.02], [2.653, 10.413, 19.108], [10.115, 3.056, 20.014], [4.109, 5.249, 21.198], [4.078, 0.066, 21.23], [8.428, 3.968, 19.874], [4.131, 10.342, 23.352], [0.828, 0.197, 20.906], [9.384, 6.503, 22.857], [0.533, 2.994, 18.284], [7.632, 10.343, 23.354], [5.882, 3.978, 23.057], [7.632, 1.21, 24.829], [2.382, 2.505, 24.452], [0.631, 10.342, 23.353], [9.385, 3.973, 23.052], [7.634, 5.089, 23.333], [0.634, 1.208, 24.829], [4.129, 8.893, 24.872], [9.642, 7.051, 20.769], [4.132, 1.207, 24.828], [7.856, 1.385, 11.752], [2.7, 5.684, 18.945], [5.792, 0.076, 19.296], [9.506, 7.325, 16.878], [5.882, 9.231, 23.064], [7.635, 3.652, 24.867], [5.882, 1.259, 22.87], [5.88, 7.749, 24.443], [0.618, 5.58, 21.223], [4.272, 9.283, 19.421], [2.278, 2.861, 19.213], [4.131, 5.089, 23.335], [2.38, 9.228, 23.061], [5.124, 3.389, 17.773], [9.382, 1.254, 22.871], [1.072, 7.959, 20.283], [7.629, 6.455, 24.807], [0.44, 5.015, 17.647], [2.482, 1.292, 20.677], [5.612, 5.604, 19.135], [7.525, 0.045, 21.142], [4.13, 3.65, 24.868], [6.007, 6.67, 20.774], [5.838, 1.415, 20.812], [2.393, 6.529, 20.776], [4.123, 5.779, 16.61], [6.685, 3.65, 16.634], [3.6, 9.518, 14.533], [8.596, 3.624, 17.815], [0.546, 0.981, 15.632], [7.567, 5.246, 21.245], [8.164, 10.452, 18.338], [9.058, 5.914, 19.206], [3.91, 8.056, 17.876], [6.739, 1.917, 15.787], [7.329, 5.669, 17.136], [9.213, 5.642, 17.192], [7.584, 9.484, 19.622], [5.578, 6.846, 17.362], [7.687, 7.846, 21.003], [1.201, 8.391, 17.477], [2.753, 10.137, 13.015], [7.157, 10.02, 15.205], [6.444, 4.523, 14.806], [6.632, 6.875, 13.462], [8.937, 7.813, 14.553], [6.272, 8.171, 19.025], [9.335, 4.903, 15.477], [7.285, 8.354, 14.324], [0.709, 4.565, 14.788], [4.589, 0.307, 15.523], [10.195, 4.105, 11.356], [2.003, 10.251, 15.591]]}, "structure_after_r2SCAN": {"cell_angstrom": [10.5, 10.5, 30.0], "elements": "O Si O Si O O Si Si O Si O Si O O O O Si O O O O Si Si O O O Si O O O O O Si O O O O Si O O O O Si O O Si Si Si O O O Si O O Si O O O O O O Si Si O O O O O Si Si Si Si O Hf O O Hf O O O Hf Hf O O O Hf O Hf O Hf O O Hf O O O O Hf O O O O O Hf Hf O O Hf Hf O O Hf Hf O Hf O O Hf O O O O O O O O Hf O Hf O Hf O O O O O O Hf O O O Hf Hf Hf O Zr W O Zr O O O O O O W W Zr O O O O O O O O O W Zr O O O", "tags": "0011100001111100010101111001100101010111011010111111001101100000000000111122222221121211112122221211111121212222222221211112222111221212111121111111111111111111111111111111", "positions_angstrom": [[10.264, 2.8, 5.401], [2.263, 7.018, 6.946], [9.662, 9.239, 19.491], [6.859, 0.333, 12.184], [3.924, 6.597, 10.841], [3.798, 2.827, 8.191], [10.419, 5.594, 7.441], [8.931, 3.667, 5.91], [3.517, 6.931, 5.943], [6.772, 5.364, 13.367], [4.099, 1.255, 10.03], [3.547, 2.776, 9.782], [7.777, 3.964, 10.479], [6.094, 1.046, 13.441], [2.628, 7.058, 8.526], [5.298, 7.05, 7.767], [6.586, 6.3, 8.359], [0.878, 9.178, 13.386], [7.691, 7.498, 8.424], [8.944, 6.371, 10.533], [1.378, 5.684, 6.763], [1.392, 10.517, 12.643], [6.508, 0.828, 15.027], [9.232, 2.073, 9.685], [0.94, 10.57, 11.079], [4.754, 1.205, 6.249], [3.985, 2.627, 6.586], [5.976, 10.323, 10.925], [0.891, 1.335, 13.44], [5.816, 10.239, 8.22], [1.142, 0.468, 6.032], [5.589, 5.038, 12.32], [9.658, 3.0, 8.472], [4.504, 2.974, 20.498], [2.437, 2.69, 6.038], [1.102, 3.351, 15.896], [10.167, 6.987, 8.218], [8.827, 4.928, 11.256], [4.436, 3.987, 10.356], [7.688, 9.507, 12.588], [7.506, 3.908, 5.124], [1.751, 8.267, 10.524], [5.561, 0.641, 9.595], [3.308, 9.922, 7.342], [1.682, 4.448, 12.901], [5.055, 7.336, 6.179], [0.731, 9.416, 9.952], [9.078, 7.457, 9.32], [6.208, 5.88, 9.861], [6.567, 1.908, 9.446], [9.686, 8.835, 9.919], [5.03, 5.395, 10.848], [1.452, 8.335, 6.438], [1.031, 9.946, 8.438], [2.5, 6.899, 10.115], [2.092, 3.045, 10.508], [5.306, 8.948, 5.956], [1.586, 5.635, 10.502], [8.253, 5.009, 12.767], [5.923, 6.235, 5.314], [10.247, 4.506, 8.624], [1.723, 9.815, 7.016], [6.281, 4.722, 5.885], [6.855, 5.044, 7.374], [4.933, 3.802, 5.957], [8.547, 2.899, 7.293], [9.44, 5.187, 6.22], [0.447, 2.175, 7.886], [0.943, 2.064, 6.317], [4.836, 10.209, 6.914], [1.331, 4.264, 11.314], [7.808, 2.358, 10.364], [10.276, 10.307, 15.722], [2.618, 7.061, 16.991], [0.896, 6.875, 24.612], [0.891, 9.316, 24.674], [9.646, 2.929, 24.251], [2.642, 6.924, 22.653], [4.392, 6.874, 24.61], [2.643, 1.676, 22.669], [2.642, 8.17, 24.242], [0.931, 10.091, 18.757], [0.658, 1.382, 17.75], [9.642, 9.649, 22.86], [5.343, 9.056, 13.875], [6.145, 2.928, 24.251], [4.42, 8.197, 20.54], [4.304, 4.471, 19.145], [6.797, 7.974, 15.804], [0.439, 8.588, 15.212], [6.14, 6.928, 22.653], [1.466, 6.638, 15.251], [0.895, 5.511, 23.135], [2.643, 4.394, 22.854], [7.894, 9.317, 24.675], [0.894, 4.073, 24.67], [3.026, 8.524, 15.204], [9.643, 8.172, 24.244], [7.272, 3.102, 19.837], [2.892, 10.766, 18.909], [10.48, 3.408, 19.922], [4.358, 5.639, 21.014], [4.346, 0.452, 21.019], [8.78, 4.302, 19.814], [4.393, 10.763, 23.151], [1.098, 0.571, 20.735], [9.646, 6.924, 22.656], [0.748, 3.355, 18.108], [7.894, 10.764, 23.154], [6.145, 4.399, 22.856], [7.895, 1.631, 24.628], [2.644, 2.926, 24.252], [0.893, 10.763, 23.152], [9.647, 4.394, 22.852], [7.897, 5.511, 23.133], [0.897, 1.629, 24.628], [4.391, 9.315, 24.672], [9.925, 7.465, 20.592], [4.395, 1.629, 24.627], [7.841, 1.531, 11.728], [2.917, 6.029, 18.792], [6.052, 0.452, 19.085], [9.603, 7.666, 16.746], [6.144, 9.653, 22.864], [7.897, 4.074, 24.666], [6.144, 1.68, 22.669], [6.143, 8.171, 24.242], [0.878, 5.991, 21.045], [4.526, 9.662, 19.19], [2.541, 3.215, 18.995], [4.393, 5.51, 23.135], [2.642, 9.649, 22.861], [5.368, 3.683, 17.644], [9.644, 1.675, 22.67], [1.344, 8.345, 20.068], [7.892, 6.876, 24.606], [0.724, 5.424, 17.428], [2.726, 1.662, 20.469], [5.79, 5.972, 18.964], [7.781, 0.418, 20.916], [4.393, 4.072, 24.668], [6.248, 7.045, 20.574], [6.104, 1.787, 20.601], [2.662, 6.937, 20.588], [4.268, 6.131, 16.387], [6.97, 3.833, 16.567], [3.894, 9.894, 14.501], [9.001, 3.932, 17.758], [0.953, 1.323, 15.459], [7.8, 5.625, 21.055], [8.384, 10.703, 18.043], [9.354, 6.254, 19.079], [4.11, 8.353, 17.715], [7.172, 2.089, 15.738], [7.541, 5.848, 17.109], [9.418, 5.972, 17.088], [7.83, 9.829, 19.402], [5.746, 7.109, 17.196], [7.94, 8.218, 20.78], [1.38, 8.711, 17.291], [3.063, 10.401, 12.905], [7.62, 10.168, 15.043], [6.55, 4.707, 14.811], [6.793, 6.986, 13.37], [9.182, 7.947, 14.296], [6.504, 8.525, 18.826], [9.499, 5.225, 15.37], [7.495, 8.489, 14.169], [0.864, 4.878, 14.665], [5.11, 0.336, 15.702], [10.216, 4.113, 11.351], [2.698, 11.091, 15.481]]}, "run_times": ["melt and quench of 2 cells with the learned potential PET-MAD, 64 runs (172 atoms): 2,809 to 6,011 s each on 4 vCPUs (AMD EPYC, Intel Xeon).", "r²SCAN relaxation, 128 runs (172 atoms): 131 to 934 s each on 16 vCPUs (AMD EPYC, Intel Xeon).", "HSE06 single point, 4 runs (172 atoms): 763 to 1,164 s each on 16 vCPUs (Intel Xeon)."]}